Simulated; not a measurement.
{"formula": "Ba2PtZrO6", "space_group": "Fm-3m", "property": "point defect", "of": {"defect": "O vacancy"}, "method": {"name": "DD-RSH-CAM supercell at one k-point, with the atoms held where r²SCAN left them after a search in PBEsol, and corrected for its size", "program": "VASP 6.6.1, with our DFT code for the band gap and the permittivities, and pydefect 0.10.1 for the correction", "known_error": "Seven anion vacancies' levels were 0.2 eV from measured ones on average."}, "notes": ["Charges from +2 to 0 were calculated, in a supercell of 60 atoms whose images lie 10.1 Å apart. There, at one mean-value k-point, away from Γ, VASP relaxed seven defect structures with PBEsol, and then, with r²SCAN, the best at each charge that the defect held. A relaxation stops, often at its first step in the second functional, once it is predicted to gain under 4 meV more in the first or 8 meV in the second, and that gain is counted. One that runs out of steps may have up to 50 meV left. The size correction (after Kumagai and Oba) uses a static permittivity of 19.7.", "The remaining notes are on the crystal's structure and ground state.", "In our tests on compounds of Rh, Ir, Pd, Pt or Au with oxygen or a halogen, the gap in r²SCAN was typically 30 to 50% narrower than HSE06's, which may itself be too wide.", "With spin–orbit coupling a gap in r²SCAN is usually too narrow, so it needn't be nearer the real one than the gap without."], "caution": "Some of these results are doubtful; see the notes after them.", "structure": {"cell": {"a": 8.211}, "sites": [["Ba", "8c", 0.25, 0.25, 0.25], ["Pt", "4a", 0, 0, 0], ["Zr", "4b", 0.5, 0.5, 0.5], ["O", "24e", 0.2464, 0, 0]], "relaxed_in": "r²SCAN", "starting_structure": "a calculated one from the Alexandria database"}, "values": {"host_band_gap_eV": 4.29, "stable_charges": [2, 1, 0], "further_charges_may_be_stable": true, "transition_levels": [{"charges": "+2/+1", "above_valence_band_eV": 0.85, "below_conduction_band_eV": 3.44}, {"charges": "+1/0", "above_valence_band_eV": 1.75, "below_conduction_band_eV": 2.54}]}, "ground_state": {"method": "r²SCAN", "program": "our DFT code", "energy_above_hull_meV_per_atom": 0, "magnetic_order": "none"}, "notes_on_the_results": {"notes": ["VASP then ran DD-RSH-CAM on three of the defect's structures and on the perfect cell, with the atoms held. Those are the states that were stable in r²SCAN or might become so, and the hybrid hasn't tested any other charge. The valence-band top is the perfect cell's highest level, moved by r²SCAN's step from its k-point to the true top, and the gap of 4.3 eV is DD-RSH-CAM's by our DFT code. These values leave out spin–orbit coupling, which narrows the ground state's gap by 0.12 eV. DD-RSH-CAM's share of exact exchange falls from 100% at short range to 18% at long range, which is the inverse of the crystal's electronic permittivity, and is half way between at 0.3 Å. Where a band edge is made of d levels whose shell isn't full, DD-RSH-CAM's gap can be far too wide: by 1 to 3 eV in the monoxides from MnO to NiO (Liu et al., 2020, J. Phys.: Condens. Matter 32, 015502). In our tests it is 0.7 eV too wide in TiO₂, whose shell is empty, and in LiCoO₂, whose cobalt has no moment, it is 6.5 eV where HSE06 gives 4.2.", "As the Fermi level rises through the gap, the defect's charge goes from +2 to +1, then 0. (+2/+1) lies 0.85 eV above the valence-band top and 3.44 eV below the conduction-band bottom. (+1/0) lies 1.75 eV above the valence-band top and 2.54 eV below the conduction-band bottom. No negative state was found to be stable in the gap.", "Counting from the valence-band top, the study from r²SCAN's energies, in HSE06's gap of 3.3 eV, has (+2/+1) at 0.45 eV; (+1/0) at 1.14 eV. That puts (+2/+1) 2.86 eV and (+1/0) 2.17 eV below HSE06's conduction-band bottom.", "At a charge of +2, its nearest Pt (at first 2.02 Å away) moves about 0.05 Å outwards, and its nearest Zr (at first 2.08 Å away) moves about 0.2 Å outwards. At a charge of +1, with one unpaired electron and 88% of the atoms' spin on one Pt and one O, its nearest Pt (at first 2.02 Å away) moves about 0.05 Å inwards, and its nearest Zr (at first 2.08 Å away) moves about 0.2 Å outwards. At a charge of 0, its nearest Pt (at first 2.02 Å away) moves about 0.25 Å inwards, and its nearest Zr (at first 2.08 Å away) moves about 0.1 Å outwards.", "At a charge of +2, DD-RSH-CAM leaves a force of 1.2 eV/Å, net of any in the perfect cell, on an atom, so that state might gain up to some tenths of an eV by relaxing.", "No run was made at a negative charge, since the search stops where PBEsol shows no level of the defect's own for more electrons, so such a state isn't ruled out."]}, "run_times": {"this_property": ["Our DFT code, r²SCAN DFPT permittivity and Born charges with their ground state (10 atoms, 5×5×5 k-mesh, further k-points of its own for the field's response): 35 s on 4 vCPUs (AMD EPYC).", "Our DFT code, RPA@r²SCAN dielectric matrix at one q-point with its ground state (10 atoms, 4 k-points, 1,242 empty bands, 150 eV screening cutoff): 14 s on 16 vCPUs (Intel Xeon).", "Our DFT code, DD-RSH-CAM single point (10 atoms, 4×4×4 k-mesh): 17 s on 16 vCPUs (Intel Xeon).", "Our DFT code, HSE06 single point (10 atoms, 4×4×4 k-mesh): 10 s on 16 vCPUs (AMD EPYC).", "Our DFT code, r²SCAN single point with band energies (10 atoms, 5×5×5 k-mesh, bands at 4 k-points): 10 s on 4 vCPUs (Intel Xeon).", "Our DFT code, r²SCAN DFPT Γ-point phonons, permittivity and Born charges with their ground state (10 atoms, 5×5×5 k-mesh, further k-points of its own for the field's response): 25 s on 16 vCPUs (AMD EPYC).", "pydefect, finite-size charge corrections, 8 runs: 2 to 3 s each on 4 vCPUs, summing to 21 s.", "Its runs, timed or not, include those on the perfect crystal, and the semilocal search for the defect's structures."]}}